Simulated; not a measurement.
{"formula": "Sr4Zn3Si5", "space_group": "P-6m2", "property": "plasma frequency and Fermi velocity", "method": {"name": "r²SCAN", "program": "The DFT code and BoltzTraP2 26.3.1", "known_error": "In our tests on 28 metals, its plasma frequencies missed the measured ones by 13% in the median and were mostly too high, most of all in the magnets Fe and FeSn, at 1.7 and 2.6 times the measured."}, "notes": ["BoltzTraP2 interpolated the bands from 1056 irreducible k-points. The sums over the Fermi surface are at 300 K, without spin–orbit coupling. The plasma frequency is Drude's, unscreened. All electrons are taken to have one mean free path λ, which isn't calculated. Correlations that make electrons heavier are left out."], "structure": {"cell": {"a": 4.232, "c": 18.297}, "sites": [["Sr", "2g", 0, 0, 0.1248], ["Sr", "2g", 0, 0, 0.3733], ["Zn", "1c", "1/3", "2/3", 0], ["Zn", "2i", "2/3", "1/3", 0.2507], ["Si", "1d", "1/3", "2/3", 0.5], ["Si", "1e", "2/3", "1/3", 0], ["Si", "1f", "2/3", "1/3", 0.5], ["Si", "2h", "1/3", "2/3", 0.2481]], "relaxed_in": "r²SCAN", "starting_structure": "a calculated one from the Materials Project"}, "values": {"plasma_frequency_eV": 3.36, "rms_fermi_velocity_1e5_m_per_s": 6.04, "resistivity_times_mean_free_path_1e-16_ohm_m2": 29.7, "lowest_plasma_frequency_eV": 0.39, "highest_plasma_frequency_eV": 4.1, "resistivity_times_mean_free_path_along_best_axis_1e-16_ohm_m2": 20.1, "resistivity_times_mean_free_path_along_worst_axis_1e-16_ohm_m2": 664}, "ground_state": {"method": "r²SCAN", "program": "dft", "energy_above_hull_meV_per_atom": 39, "magnetic_order": "none"}, "notes_on_the_results": {"notes": ["The plasma frequency is 4.10 eV in the ab plane and 0.39 along c, with a root mean square of 3.36. On their own k-mesh, these sums have 0.28 states per eV and atom at the Fermi level.", "The resistivity times λ is 20.1 × 10⁻¹⁶ Ω m² in the ab plane and 664 along c, with a harmonic mean of 29.7."]}, "run_times": {"this_property": ["r²SCAN single point with band energies (12 atoms, 243 k-points, bands at 32 k-points): 22 s on 4 vCPUs (AMD EPYC).", "r²SCAN single point with band energies, 8 runs (12 atoms, 243 k-points): from 13 s (bands at 90 k-points) to 38 s (bands at 1,056 k-points) on 16 vCPUs (AMD EPYC), summing to 3.0 min.", "BoltzTraP2, band interpolation and Boltzmann transport, 5 runs (12 atoms, 9 bands): from 4 s (32 irreducible k-points) to 13 s (1,056 irreducible k-points) on 4 vCPUs (AMD EPYC), summing to 35 s.", "Together these used 51 vCPU-minutes."]}}